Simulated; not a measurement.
{"formula": "Y6BiAs3P2", "space_group": "C2/m", "property": "band gap", "method": {"name": "HSE06, without phonons or spin–orbit coupling, but for the values that name the coupling", "program": "dft", "known_error": "In our tests HSE06 closed several narrow gaps, of up to 0.3 eV, and an optical one of 0.75 eV. A zero can also be false where the real crystal has a lower symmetry."}, "structure": {"cell": {"a": 17.982, "b": 4.119, "c": 8.293, "beta": 103.09}, "sites": [["Y", "4i", 0.1695, 0, 0.5803], ["Y", "4i", 0.1738, 0, 0.0929], ["Y", "4i", 0.4969, 0, 0.7324], ["Bi", "2a", 0, 0, 0], ["As", "2c", 0, 0, 0.5], ["As", "4i", 0.3353, 0, 0.1686], ["P", "4i", 0.3318, 0, 0.6637]], "relaxed_in": "r²SCAN+rVV10", "starting_structure": "a calculated one from the Alexandria database"}, "values": {"band_gap_eV": 0.0, "band_gap_with_spin_orbit_eV": 0.0}, "ground_state": {"method": "r²SCAN+rVV10", "program": "dft", "energy_above_hull_meV_per_atom": 41, "band_gap_eV": 0.0, "band_gap_with_spin_orbit_eV": 0.0, "magnetic_order": "none"}, "notes_on_the_results": {"notes": ["The valence and conduction bands overlap, by at least 0.54 eV.", "When HSE06 is made self-consistent with spin–orbit coupling, any gap is still under 0.05 eV."]}, "run_times": {"this_property": ["HSE06 single point with band energies (12 atoms, 64 k-points, bands at 5 k-points): 41 s on 16 vCPUs (AMD EPYC).", "HSE06+SOC single point with band energies (12 atoms, 64 k-points, bands at 2 k-points): 2.9 min on 32 vCPUs (AMD EPYC).", "Together these used 1.7 vCPU-hours."]}}